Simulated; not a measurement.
{"formula": "HgC4N2H4Br2", "space_group": "Imma", "property": "refractive index and optical absorption", "method": {"name": "r²SCAN+rVV10 by independent particles, moved to HSE06's gap, without excitons, local fields, phonons or spin–orbit coupling", "program": "dft", "known_error": "In our tests on 54 crystals with direct gaps over 1.2 eV, it missed the refractive index measured below the gap by 3% on average, while Abbe numbers were about a quarter too high, and absorption near the edge was often only half the measured."}, "notes": ["Local fields would lower the index and the absorption most for light polarised perpendicular to its chains. If p, d or f levels of Hg form a band edge, spin–orbit coupling mixes them, which can brighten a weak or forbidden transition, though not one that parity forbids, and can shrink the spread between polarisations.", "The onsets share the error of HSE06's gap. In our tests on 150 semiconductors to which it gave 1 to 4 eV, HSE06 missed the measured gap by 0.3 eV on average, and was up to about 1 eV too narrow in ionic ones.", "Coordinates of k are in the reciprocal axes of the conventional cell.", "The remaining notes are on the crystal's structure and ground state.", "Another structure of this formula may hold other molecules, as an isomer does, and then isn't a form of the same compound.", "The gap in r²SCAN+rVV10 is typically 20 to 30% too narrow, by our tests."], "caution": "The crystal's structure or ground state is in some doubt; see the notes after the results.", "values": {"refractive_index_at_long_wavelengths": 1.96, "electronic_permittivity": 3.84, "refractive_index_at_589_nm": 2.03, "refractive_index_at_589_nm_by_polarisation": {"along a": 2.15, "along b": 1.9, "along c": 2.03}, "birefringence_at_long_wavelengths": 0.223, "birefringence_at_589_nm": 0.247, "abbe_number": 17, "onset_of_direct_absorption_at_1_per_μm_eV": 3.28, "onset_above_band_gap_eV": 0.25, "onset_of_direct_absorption_at_10_per_μm_eV": 3.9, "direct_absorption_at_589_nm_per_μm": 0, "efficiency_of_an_ideal_solar_cell_0.5_μm_thick_by_direct_absorption_percent": 2.3}, "structure": {"cell": {"a": 7.326, "b": 7.582, "c": 13.137}, "sites": [["Hg", "4c", 0.25, 0.25, 0.25], ["C", "8i", 0.094, 0.25, 0.5934], ["C", "8i", 0.182, 0.25, 0.4995], ["N", "8i", 0.0898, 0.25, 0.4125], ["H", "8i", 0.1707, 0.25, 0.0078], ["H", "8i", 0.1723, 0.25, 0.6632], ["Br", "8h", 0, 0.0015, 0.1734]], "relaxed_in": "r²SCAN+rVV10", "starting_structure": "a measured one from the Crystallography Open Database"}, "ground_state": {"method": "r²SCAN+rVV10", "program": "dft", "energy_above_hull_meV_per_atom": 300, "magnetic_order": "none"}, "notes_on_the_results": {"notes": ["Every transition is moved up by 0.84 eV, which makes the least direct gap 3.16 eV, as in HSE06. The band gap in HSE06 is 3.03 eV, and without phonons nothing is absorbed between the two.", "The transition across r²SCAN+rVV10's least direct gap, at a point near k = (0.25, 0, 0), is weak: its Kane energy 2|p|²/m is 0.04 eV, as a mean over polarisations (0.00 along a, 0.00 along b and 0.13 along c). The first transition at that point whose mean Kane energy is 1 eV or more lies 1.87 eV higher.", "Some polarisation reaches 1 per μm at 3.19 eV, and at 3.68 eV all of them do, a spread of 0.49 eV. By axis, it is first reached at 3.26 eV along a, 3.68 eV along b and 3.19 eV along c.", "Up to 10 eV, the mean ε₂, smoothed by 0.1 eV, has peaks of 1.2 at 4.0 eV, 3.6 at 5.3 eV, 6.3 at 6.3 eV and 5.0 at 7.1 eV.", "Sunlight (AM1.5G) offers 1.7 mA/cm² above the band gap of 3.03 eV, of which a film 500 nm thick on a mirror, with no reflection at its front, absorbs 0.9 by direct transitions. With only the radiative loss of a perfect absorber with that gap, a film's efficiency would be 2.3%.", "The remaining notes are on the crystal's structure and ground state.", "Its volume ends 6% smaller than in the measured structure from which it began. The calculation leaves out thermal and zero-point expansion.", "The crystal's relaxation began in space group C2/c with 26 atoms in the primitive cell, and ended within 0.03 Å of the higher symmetry of space group Imma.", "Another structure of this formula, in space group C2/m, lies 50 meV per atom below the crystal."]}, "run_times": {"this_property": ["HSE06 single point with band energies (26 atoms, 36 k-points, bands at 6 k-points): 24 s on 16 vCPUs (AMD EPYC).", "r²SCAN+rVV10 single point with independent-particle optics (26 atoms, 48 k-points, 142 bands, k·p interpolation between the k-points): 28 s on 16 vCPUs (AMD EPYC).", "r²SCAN+rVV10 single point with independent-particle optics (26 atoms, 48 k-points, 1 k-point for the optics, 38 empty bands): 18 s on 16 vCPUs (AMD EPYC).", "Together these used 19 vCPU-minutes."]}}